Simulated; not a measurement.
{"formula": "Ca4LaO(BO3)3", "space_group": "Cm", "property": "relaxed structure and ground state", "method": {"name": "rVV10", "program": "VASP 6.6.1", "in_general": "The crystal is relaxed with density functional theory in VASP, a plane-wave PAW code, using rVV10, a nonlocal van der Waals functional, with spin. DFT starts from a learned potential's guess (PET-MAD or PET-OMat) where that lies near the starting structure, and from the starting structure too where the guess goes far. A few collinear magnetic orders are tried wherever a moment survives, and the relaxation keeps the starting symmetry unless such an order lowers it. All this is at 0 K, for perfectly ordered crystals, without zero-point energy, spin–orbit coupling or a Hubbard U. VASP gives the energies, forces and stresses, and our own optimiser moves the atoms and the cell, with the stress corrected for the finite cutoff."}, "values": {"volume_Å3_per_atom": 13.13, "density_g_per_cm3": 3.46, "formation_energy_eV_per_atom": -3.171, "band_gap_eV": 4.11, "least_direct_gap_eV": 4.11, "magnetic_order": "none"}, "structure": {"cell": {"a": 8.188, "b": 16.168, "c": 3.64, "beta": 101.25}, "sites": [["Ca", "4b", 0, 0.1144, 0], ["Ca", "4b", 0.1286, 0.3185, 0.336], ["La", "2a", 0.3541, 0, 0.6643], ["B", "2a", 0.7414, 0, 0.3758], ["B", "4b", 0.3126, 0.1961, 0.757], ["O", "2a", 0.172, 0, 0.0807], ["O", "2a", 0.5681, 0, 0.2751], ["O", "4b", 0.1593, 0.1694, 0.5578], ["O", "4b", 0.3223, 0.2709, 0.9459], ["O", "4b", 0.3259, 0.4252, 0.4254], ["O", "4b", 0.4553, 0.1485, 0.7614]], "relaxed_in": "rVV10", "starting_structure": "a measured one from the Crystallography Open Database", "before_relaxation": {"space_group": "Cm", "cell": {"a": 8.183, "b": 16.11, "c": 3.623, "beta": 101.36}, "sites": [["Ca", "4b", 0, 0.1138, 0], ["Ca", "4b", 0.124, 0.32, 0.3307], ["La", "2a", 0.3505, 0, 0.6651], ["B", "2a", 0.7419, 0, 0.3761], ["B", "4b", 0.3127, 0.1954, 0.7531], ["O", "2a", 0.1752, 0, 0.0811], ["O", "2a", 0.5707, 0, 0.2791], ["O", "4b", 0.1591, 0.1699, 0.5582], ["O", "4b", 0.3238, 0.2703, 0.9421], ["O", "4b", 0.3274, 0.4256, 0.4252], ["O", "4b", 0.454, 0.1478, 0.7587]]}}, "measured": ["Measured at an unlisted temperature: a = 8.183 Å, b = 16.110 Å, c = 3.623 Å and β = 101.36° (Zhurnal Neorganicheskoi Khimii 48, 5, 2003; COD 1510887). The relaxed volume is 0.9% larger. In the measured cell, the relaxed fractional coordinates put every atom within 0.05 Å of its measured place."], "notes_on_the_results": {"notes": ["Relaxed Ca₄LaO(BO₃)₃: space group Cm, 18 atoms in the primitive cell, 13.13 Å³ per atom, 3.46 g/cm³", "Neighbours: Ca1 has 6 O at 2.31 to 2.43 Å [CaO₆ octahedron, angles 80 to 100°]. Ca2 has 8 O (6 at 2.34 to 2.58 and 2 at 2.98 to 3.00 Å). La has 6 O at 2.32 to 2.55 Å [LaO₆ octahedron, angles 74 to 105°; 2 more O at 3.15 Å]. B1 and B2 have 3 O at 1.38 to 1.40 Å. O1 has 2 Ca at 2.31 Å and 2 La at 2.32 and 2.34 Å. O2 has 1 B at 1.39 Å, 2 La at 2.46 and 2.55 Å and 2 Ca at 2.98 Å. O3 and O5 have 1 B at 1.39 Å and 3 Ca at 2.34 to 2.54 Å. O4 has 1 B at 1.38 Å and 4 Ca (3 at 2.34 to 2.58 and 1 at 3.00 Å). O6 has 1 B at 1.40 Å, 2 Ca at 2.35 and 2.36 Å and 1 La at 2.54 Å. The shortest Ca–B distance is 2.76 Å, Ca–Ca 3.60 Å, La–La 3.64 Å and Ca–La 3.83 Å.", "Formation energy: −3.171 eV per atom, from fcc Ca (space group Fm-3m), double hcp La (space group P6_3/mmc), α-rhombohedral B (space group R-3m) and O₂ molecules.", "Magnetism: no moments survive from a start with parallel spins.", "Band gap (rVV10): 4.11 eV, direct, at Γ."]}, "run_times": {"this_calculation": ["VASP, rVV10 single point, 2 runs (18 atoms): 61 s (20 k-points, spin-polarised, light settings) and 1.8 min (84 k-points) on 32 vCPUs.", "The learned potential PET-OMat, finite-difference Hessian to precondition DFT's relaxation (18 atoms): 14 s on 4 vCPUs (AMD EPYC).", "VASP, rVV10 relaxation (18 atoms, 20 k-points, 4 steps): 2.1 min on 32 vCPUs (AMD EPYC).", "VASP, rVV10 single point with band energies (18 atoms, 48 k-points, bands at 99 k-points): 2.7 min on 32 vCPUs (Intel Xeon).", "Together these used 4.1 vCPU-hours."]}}